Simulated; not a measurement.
{"formula": "TiO2", "space_group": "P4_2/mnm", "property": "point defect", "of": {"defect": "Sc on Ti's site"}, "method": {"name": "DD-RSH-CAM supercell at one k-point, with the atoms relaxed from where r²SCAN left them after a search in PBEsol, and corrected for its size, with r²SCAN's changes of energy in a larger supercell of 192 atoms", "program": "VASP 6.6.1, with our DFT code for the band gap and the permittivities, and pydefect 0.10.1 for the correction", "known_error": "Four deep acceptors' levels were 0.4 to 1.2 eV deeper than measured; those tests had no larger supercell and no relaxation in the hybrid. This method failed a later check on 3d metals on a host atom's site, though it would have passed without the cases in Ge. It missed 4 of 13 measured levels, and we allowed at most a fifth. With each missed one put at a band edge, it was off by 27% of the gap on average, and a guess of mid-gap by 28%. That leaves out 32 more, which it hadn't settled or hadn't been run for. Of the 8 in hosts other than Ge it missed 1, and was off by 19%, against that guess's 23%."}, "notes": ["Charges from +1 to −1 were calculated, in a supercell of 78 atoms whose images lie 9.7 Å apart. There, at one mean-value k-point, away from Γ, VASP relaxed 14 defect structures with PBEsol, and then, with r²SCAN, the best at each charge that the defect held. A relaxation stops, often at its first step in the second functional, once it is predicted to gain under 4 meV more in the first or 8 meV in the second, and that gain is counted. One that runs out of steps may have up to 50 meV left. The size correction (after Kumagai and Oba) uses a static permittivity of over 200.", "Where Sc has a partly filled d or f shell, its levels are less sure, since its starting structures and spins come from semilocal functionals, and a hybrid too can misplace such a shell.", "This Sc has no valence electron left to give once the defect's charge is −1, so at +1 the further holes are on the host's atoms. Only the nearest neighbours are listed, so longer bonds may be left out.", "The remaining notes are on the crystal's structure and ground state.", "A real form can lie above another if it is made at high pressure or temperature. DFT can also misrank two forms, as r²SCAN puts rutile above anatase, and hcp Co above bcc.", "The gap in r²SCAN is typically 20 to 30% too narrow, by our tests."], "values": {"host_band_gap_eV": 4.07, "stable_charges": [1, -1], "transition_levels": [{"charges": "+1/-1", "above_valence_band_eV": 0.63, "below_conduction_band_eV": 3.44}]}, "structure": {"cell": {"a": 4.597, "c": 2.954}, "sites": [["Ti", "2a", 0, 0, 0], ["O", "4f", 0.3046, 0.3046, 0]], "relaxed_in": "r²SCAN", "starting_structure": "a measured one from the Crystallography Open Database"}, "ground_state": {"method": "r²SCAN", "program": "our DFT code", "energy_above_hull_meV_per_atom": 14, "magnetic_order": "none"}, "notes_on_the_results": {"notes": ["VASP then relaxed the perfect cell and two of the defect's structures in DD-RSH-CAM, on the same lattice. The perfect cell's atoms moved by up to 0.01 Å, which gained 0.06 eV, and the defect's structures were given the same moves beforehand. The valence-band top is the perfect cell's highest level, moved by r²SCAN's step from its k-point to the true top. The gap of 4.07 eV is DD-RSH-CAM's by our DFT code on r²SCAN's structure, plus the 0.02 eV by which relaxing widened it at the cell's k-point. DD-RSH-CAM's share of exact exchange falls from 100% at short range to 14% at long range, which is the inverse of the crystal's electronic permittivity, and is half way between at 0.3 Å. Where a band edge is made of d levels whose shell isn't full, DD-RSH-CAM's gap can be far too wide: by 1 to 3 eV in the monoxides from MnO to NiO (Liu et al., 2020, J. Phys.: Condens. Matter 32, 015502). In our tests it is 0.7 eV too wide in TiO₂, whose shell is empty, and in LiCoO₂, whose cobalt has no moment, it is 6.5 eV where HSE06 gives 4.2.", "With r²SCAN, VASP also relaxed the states that are stable or nearly so in a larger supercell, of 192 atoms whose images lie 13.0 Å apart, and corrected them likewise. That changed their energies by +0.05 eV at +1 and +0.03 eV at −1. DD-RSH-CAM wasn't run in that cell, and its energies at those charges are given the same changes.", "As the Fermi level rises through the gap, the defect's charge goes from +1 to −1. (+1/−1) lies 0.63 eV above the valence-band top and 3.44 eV below the conduction-band bottom. It takes more than one electron at once (negative U), and there the charge 0 lies 0.62 eV higher by a hydrogen-like estimate.", "Counting from the valence-band top, the study from r²SCAN's energies, in HSE06's gap of 3.4 eV, has (+1/−1) at 0.03 eV. That puts (+1/−1) 3.35 eV below HSE06's conduction-band bottom.", "At a charge of −1, it has 6 O at 2.08 Å, where Ti had 6 O at 1.94 to 1.99 Å. At a charge of +1, it has 6 O at 1.97 to 2.13 Å, where Ti had 6 O at 1.94 to 1.99 Å, and lies 0.3 Å off the site, and one O atom has moved 1.0 Å off its site, and two O have formed a bond of 1.45 Å.", "The defect's own relaxation in DD-RSH-CAM gained 0.08 eV at +1 and 0.02 eV at −1.", "The functionals r²SCAN, HSE06 and DD-RSH-CAM agree that this defect can turn positive (a donor level) or negative (an acceptor level), and that it is stable at a charge of +1 and −1. A level counts here however deep it is, and needn't dope the crystal. Further charges may be stable in r²SCAN. The one level that can be compared is (+1/−1): r²SCAN, HSE06 and DD-RSH-CAM put it 1%, 9% and 15% of the way up their gaps, and differ by 14% of the gap. These results aren't independent: each hybrid starts from r²SCAN's structures and spins and tries no other charge, and r²SCAN takes HSE06's band edges.", "Across a series of dopants on Ti's site in this crystal, r²SCAN, HSE06 and DD-RSH-CAM mostly agree on the trend of the levels that all three give as values. Among 10 dopants, 41 pairs of those levels have the same charges and lie at least 5% of the gap apart in some functional, and all three put 37 of these pairs in the same order. That leaves out any level that one of them doesn't settle, on which they may agree less. On whether a dopant can turn positive, negative, both or neither anywhere in the gap, they agree for 12 of the 13 whose stable charges all three give.", "The remaining notes are on the crystal's structure and ground state.", "The crystal lies 14 meV per atom above another structure of this formula, a measured one (COD 7206075) in space group I4_1/amd."]}, "run_times": {"this_property": ["Our DFT code, r²SCAN DFPT permittivity and Born charges with their ground state (6 atoms, 216 k-points, further k-points of its own for the field's response): 11 s on 4 vCPUs (AMD EPYC).", "Our DFT code, RPA@r²SCAN dielectric matrix at one q-point with its ground state (6 atoms, 8 k-points, 560 empty bands, 150 eV screening cutoff): 6 s on 4 vCPUs (AMD EPYC).", "Our DFT code, DD-RSH-CAM single point (6 atoms, 200 k-points): 11 s on 16 vCPUs (AMD EPYC).", "Our DFT code, DD-RSH-CAM's screened stand-in single point with band energies (6 atoms, 200 k-points, bands at 3 k-points): 23 s on 16 vCPUs (AMD EPYC).", "Our DFT code, r²SCAN single point (6 atoms, 144 k-points): 5 s on 4 vCPUs (AMD EPYC).", "Our DFT code, HSE06 single point with band energies (6 atoms, 200 k-points, bands at 3 k-points): 17 s on 16 vCPUs (AMD EPYC).", "Our DFT code, r²SCAN single point with band energies (6 atoms, 490 k-points, bands at 4 k-points): 9 s on 4 vCPUs (Intel Xeon).", "Our DFT code, r²SCAN DFPT Γ-point phonons, permittivity and Born charges with their ground state (6 atoms, 216 k-points, further k-points of its own for the field's response): 23 s on 4 vCPUs (AMD EPYC).", "Our DFT code, r²SCAN DFPT Γ-point phonons with their ground state (6 atoms, 882 k-points): 14 s on 16 vCPUs (AMD EPYC).", "pydefect, finite-size charge corrections, 22 runs: 1 to 4 s each on 4 vCPUs (AMD EPYC), summing to 55 s.", "Its runs, timed or not, include those on the perfect crystal, and the semilocal search for the defect's structures."]}}